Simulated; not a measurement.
{"formula": "Ti2Pd3Au4", "space_group": "C2/m", "property": "orbital make-up of the electronic states", "method": {"name": "r²SCAN, with Löwdin's projections of the states", "program": "our DFT code", "known_error": "In our tests on 61 crystals, our DFT code and VASP agreed within 0.05 eV on a centre and 1 point on a share nine times in ten, but another choice of orbitals often changes a share by 10 to 60% of itself, and typically moves a centre by 0.1 eV, or by 0.3 for an early metal's d and 0.7 for a metal's p."}, "notes": ["Our DFT code projects the states on free atoms' orbitals, made orthogonal by Löwdin's method, and our own script averages over energy, so counts and shares are approximate.", "A shell's centre is the mean energy of the middle 80% of its filled states, over all its element's atoms, and its marks are the means around their 10% and 90% points. Its count includes its share of the bonds, so a formally empty shell has one too.", "Energies are from the Fermi level, and states are counted down to −12 eV, or −17 for Ti 3d. A shell may have gaps between its marks, so its centre is a mean and needn't be a level. Weight in a distant band can pull a mark far out, and the centre too.", "Densities of states are of both spins, and are converged to about 5%, except beside narrow peaks and in dips. Those at the Fermi level are averaged over about 0.1 eV, so beside a steep edge they take in its tail.", "The rest of the states lies in shells that aren't named, such as most elements' outer s, or in no orbital, as between the atoms. Most metals' empty p shells aren't projected on, so their neighbours' counts and shares take in part of that weight.", "These states are calculated without spin–orbit coupling, which would split Au 5d."], "structure": {"cell": {"a": 9.137, "b": 3.914, "c": 8.56, "beta": 110.24}, "sites": [["Ti", "4i", 0.3285, 0, 0.7667], ["Pd", "2a", 0, 0, 0], ["Pd", "4i", 0.325, 0, 0.4367], ["Au", "4i", 0.0028, 0, 0.3317], ["Au", "4i", 0.3341, 0, 0.1091]], "relaxed_in": "r²SCAN", "starting_structure": "a calculated one from the Alexandria database"}, "values": {"filled_shells": {"Ti 3d": {"electrons_per_atom": 2.8, "centre_eV": -2.3, "lower_mark_eV": -5.9, "upper_mark_eV": -0.3}, "Pd 4d": {"electrons_per_atom": 9.3, "centre_eV": -3.06, "lower_mark_eV": -5.5, "upper_mark_eV": -1.5}, "Au 5d": {"electrons_per_atom": 9.6, "centre_eV": -4.97, "lower_mark_eV": -6.5, "upper_mark_eV": -2.6}}, "states_at_the_fermi_level_per_eV_per_atom": 0.4, "mean_states_per_eV_per_atom_in_ranges_from_the_fermi_level": {"−1.5 to 0 eV": 0.57, "−0.3 to 0 eV": 0.49, "0 to 0.3 eV": 0.44, "0 to 1.5 eV": 0.99}, "shares_at_the_fermi_level_percent": {"Ti 3d": 50, "Pd 4d": 17, "Au 5d": 8, "the rest": 25}, "states_at_the_fermi_level_per_eV_per_atom_of_its_element": {"Ti 3d": 0.89, "Pd 4d": 0.2, "Au 5d": 0.072}}, "ground_state": {"method": "r²SCAN", "program": "our DFT code", "energy_above_hull_meV_per_atom": 3, "magnetic_order": "none"}, "notes_on_the_results": {"notes": ["Within 1.5 eV of the Fermi level the density of states, per eV and atom and averaged over about 0.1 eV, is highest (1.82) at +1.20 eV. It stays above half of that from +0.78 to +1.48 eV. Within 1.5 eV of the Fermi level it is lowest (0.36) at +0.10 eV."]}, "run_times": {"this_property": ["Our DFT code, r²SCAN single point with density of states (9 atoms, 10×10×10 k-mesh, 19×19×19 k-mesh for the density of states): 1.7 min on 16 vCPUs (AMD EPYC)."]}}